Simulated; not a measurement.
{"series": "Ions by the loss of NHMe from SiMeₙ(NHMe), in the gas", "what_changes": "the number of Me ligands, n", "about": "These values are gathered from the members' own records, and the series may have further members that aren't given here. A pair of members is compared in the methods that have both. The methods disagree on it if two put it in opposite orders, each by more than any stated margin, and it's otherwise too close to tell if one is within that margin. Signs are counted likewise. A percentage is null where the mean size is within the margin. Agreement between methods doesn't show that they're right.", "quantities": [{"quantity": "the threshold at 0 K of dissociative attachment, with the electron on what is lost, in eV", "methods_and_checks": ["A threshold is the least energy that an electron has to bring for the parts at rest, with no barrier or resonance calculated, and a negative one means that the step gives out energy. Single points in PySCF, in a triple-zeta basis with diffuse functions (quadruple zeta for CCSD(T)), on ωB97X-D3(BJ) structures, with a shared spin–orbit shift and, unless the value is vertical, zero-point energy. A member may never have been made. Each ion has the lowest form that any start reached. Other isomers weren't searched for, and may lie lower. Thresholds of attachment aren't checked against measurements."], "members": [{"member": "e⁻ + Si(NHMe) → Si + NHMe⁻", "ωB97M-V": 3.8, "PBE0-D3(BJ)": 3.83, "r²SCAN-D4": 3.79, "B2GP-PLYP-D3(BJ)": 3.79, "CCSD(T)": 3.72}, {"member": "e⁻ + SiMe(NHMe) → SiMe + NHMe⁻", "ωB97M-V": 3.96, "PBE0-D3(BJ)": 3.89, "r²SCAN-D4": 3.83, "B2GP-PLYP-D3(BJ)": 3.92, "CCSD(T)": 3.88}, {"member": "e⁻ + SiMe2(NHMe) → SiMe2 + NHMe⁻", "ωB97M-V": 2.64, "PBE0-D3(BJ)": 2.96, "r²SCAN-D4": 3.01, "B2GP-PLYP-D3(BJ)": 2.85, "CCSD(T)": 2.71}, {"member": "e⁻ + SiMe3(NHMe) → SiMe3 + NHMe⁻", "ωB97M-V": 4.03, "PBE0-D3(BJ)": 3.85, "r²SCAN-D4": 3.75, "B2GP-PLYP-D3(BJ)": 3.95, "CCSD(T)": 3.94}], "agreement": {"margin": 0.05, "all methods": {"on_each_member's_sign": {"agree": 4, "disagree": 0}, "on_each_pair's_order": {"agree": 3, "disagree": 1, "too_close_to_tell": 2}}, "PBE0-D3(BJ) against ωB97M-V": {"on_each_member's_sign": {"agree": 4, "disagree": 0}, "on_each_pair's_order": {"agree": 4, "disagree": 0, "too_close_to_tell": 2}, "mean_difference": 0.025, "mean_absolute_difference_as_percent_of_the_mean_size": 4.2, "mean_absolute_difference_in_changes_between_members_as_percent_of_their_mean_size": 37.0}, "r²SCAN-D4 against ωB97M-V": {"on_each_member's_sign": {"agree": 4, "disagree": 0}, "on_each_pair's_order": {"agree": 3, "disagree": 1, "too_close_to_tell": 2}, "mean_difference": -0.0125, "mean_absolute_difference_as_percent_of_the_mean_size": 5.5, "mean_absolute_difference_in_changes_between_members_as_percent_of_their_mean_size": 47.8}, "B2GP-PLYP-D3(BJ) against ωB97M-V": {"on_each_member's_sign": {"agree": 4, "disagree": 0}, "on_each_pair's_order": {"agree": 5, "disagree": 0, "too_close_to_tell": 1}, "mean_difference": 0.02, "mean_absolute_difference_as_percent_of_the_mean_size": 2.4, "mean_absolute_difference_in_changes_between_members_as_percent_of_their_mean_size": 20.8}, "CCSD(T) against ωB97M-V": {"on_each_member's_sign": {"agree": 4, "disagree": 0}, "on_each_pair's_order": {"agree": 6, "disagree": 0}, "mean_difference": -0.045, "mean_absolute_difference_as_percent_of_the_mean_size": 2.2, "mean_absolute_difference_in_changes_between_members_as_percent_of_their_mean_size": 11.1}}}, {"quantity": "the threshold at 0 K of dissociative ionisation, in eV", "methods_and_checks": ["A threshold is the least energy that an electron has to bring for the parts at rest, with no barrier or resonance calculated, and a negative one means that the step gives out energy. Single points in PySCF, in a triple-zeta basis with diffuse functions (quadruple zeta for CCSD(T)), on ωB97X-D3(BJ) structures, with a shared spin–orbit shift and, unless the value is vertical, zero-point energy. A member may never have been made. Each ion has the lowest form that any start reached. Other isomers weren't searched for, and may lie lower. The check that follows covers only the members that are marked as within it. On 16 measured thresholds of dissociative ionisation (of halomethanes, three hydrides and three carbonyls), ωB97M-V is off by a mean of 0.25 eV (2.1%), which passes the limit of 3% that was set beforehand, as do its trends."], "members": [{"member": "e⁻ + Si(NHMe) → Si⁺ + NHMe + 2 e⁻", "ωB97M-V": 12.08, "PBE0-D3(BJ)": 12.3, "r²SCAN-D4": 12.34, "B2GP-PLYP-D3(BJ)": 12.15, "CCSD(T)": 12.27}, {"member": "e⁻ + SiMe(NHMe) → SiMe⁺ + NHMe + 2 e⁻", "ωB97M-V": 11.13, "PBE0-D3(BJ)": 11.25, "r²SCAN-D4": 11.25, "B2GP-PLYP-D3(BJ)": 11.23, "CCSD(T)": 11.33}, {"member": "e⁻ + SiMe2(NHMe) → SiMe2⁺ + NHMe + 2 e⁻", "ωB97M-V": 10.77, "PBE0-D3(BJ)": 10.8, "r²SCAN-D4": 10.74, "B2GP-PLYP-D3(BJ)": 10.84, "CCSD(T)": 10.99}, {"member": "e⁻ + SiMe3(NHMe) → SiMe3⁺ + NHMe + 2 e⁻", "ωB97M-V": 10.46, "PBE0-D3(BJ)": 10.36, "r²SCAN-D4": 10.29, "B2GP-PLYP-D3(BJ)": 10.47, "CCSD(T)": 10.64}], "agreement": {"margin": 0.05, "all methods": {"on_each_member's_sign": {"agree": 4, "disagree": 0}, "on_each_pair's_order": {"agree": 6, "disagree": 0}}, "PBE0-D3(BJ) against ωB97M-V": {"on_each_member's_sign": {"agree": 4, "disagree": 0}, "on_each_pair's_order": {"agree": 6, "disagree": 0}, "mean_difference": 0.0675, "mean_absolute_difference_as_percent_of_the_mean_size": 1.1, "mean_absolute_difference_in_changes_between_members_as_percent_of_their_mean_size": 20.1}, "r²SCAN-D4 against ωB97M-V": {"on_each_member's_sign": {"agree": 4, "disagree": 0}, "on_each_pair's_order": {"agree": 6, "disagree": 0}, "mean_difference": 0.045, "mean_absolute_difference_as_percent_of_the_mean_size": 1.3, "mean_absolute_difference_in_changes_between_members_as_percent_of_their_mean_size": 27.6}, "B2GP-PLYP-D3(BJ) against ωB97M-V": {"on_each_member's_sign": {"agree": 4, "disagree": 0}, "on_each_pair's_order": {"agree": 6, "disagree": 0}, "mean_difference": 0.0625, "mean_absolute_difference_as_percent_of_the_mean_size": 0.6, "mean_absolute_difference_in_changes_between_members_as_percent_of_their_mean_size": 5.2}, "CCSD(T) against ωB97M-V": {"on_each_member's_sign": {"agree": 4, "disagree": 0}, "on_each_pair's_order": {"agree": 6, "disagree": 0}, "mean_difference": 0.197, "mean_absolute_difference_as_percent_of_the_mean_size": 1.8, "mean_absolute_difference_in_changes_between_members_as_percent_of_their_mean_size": 2.5}}}, {"quantity": "the threshold at 0 K of dissociative attachment, with the electron on what remains, in eV", "methods_and_checks": ["A threshold is the least energy that an electron has to bring for the parts at rest, with no barrier or resonance calculated, and a negative one means that the step gives out energy. Single points in PySCF, in a triple-zeta basis with diffuse functions (quadruple zeta for CCSD(T)), on ωB97X-D3(BJ) structures, with a shared spin–orbit shift and, unless the value is vertical, zero-point energy. A member may never have been made. Each ion has the lowest form that any start reached. Other isomers weren't searched for, and may lie lower. Thresholds of attachment aren't checked against measurements."], "members": [{"member": "e⁻ + Si(NHMe) → Si⁻ + NHMe", "ωB97M-V": 2.91, "PBE0-D3(BJ)": 2.66, "r²SCAN-D4": 2.52, "B2GP-PLYP-D3(BJ)": 2.9, "CCSD(T)": 2.75}, {"member": "e⁻ + SiMe(NHMe) → SiMe⁻ + NHMe", "ωB97M-V": 3.64, "PBE0-D3(BJ)": 3.25, "r²SCAN-D4": 3.08, "B2GP-PLYP-D3(BJ)": 3.53, "CCSD(T)": 3.48}, {"member": "e⁻ + SiMe2(NHMe) → SiMe2⁻ + NHMe", "ωB97M-V": 2.71, "PBE0-D3(BJ)": 2.68, "r²SCAN-D4": 2.6, "B2GP-PLYP-D3(BJ)": 2.79, "CCSD(T)": 2.7}, {"member": "e⁻ + SiMe3(NHMe) → SiMe3⁻ + NHMe", "ωB97M-V": 3.49, "PBE0-D3(BJ)": 3.41, "r²SCAN-D4": 3.32, "B2GP-PLYP-D3(BJ)": 3.53, "CCSD(T)": 3.46}], "agreement": {"margin": 0.05, "all methods": {"on_each_member's_sign": {"agree": 4, "disagree": 0}, "on_each_pair's_order": {"agree": 4, "disagree": 2}}, "PBE0-D3(BJ) against ωB97M-V": {"on_each_member's_sign": {"agree": 4, "disagree": 0}, "on_each_pair's_order": {"agree": 4, "disagree": 1, "too_close_to_tell": 1}, "mean_difference": -0.188, "mean_absolute_difference_as_percent_of_the_mean_size": 5.9, "mean_absolute_difference_in_changes_between_members_as_percent_of_their_mean_size": 37.1}, "r²SCAN-D4 against ωB97M-V": {"on_each_member's_sign": {"agree": 4, "disagree": 0}, "on_each_pair's_order": {"agree": 4, "disagree": 2}, "mean_difference": -0.308, "mean_absolute_difference_as_percent_of_the_mean_size": 9.6, "mean_absolute_difference_in_changes_between_members_as_percent_of_their_mean_size": 46.6}, "B2GP-PLYP-D3(BJ) against ωB97M-V": {"on_each_member's_sign": {"agree": 4, "disagree": 0}, "on_each_pair's_order": {"agree": 5, "disagree": 0, "too_close_to_tell": 1}, "mean_difference": 0.0, "mean_absolute_difference_as_percent_of_the_mean_size": 1.9, "mean_absolute_difference_in_changes_between_members_as_percent_of_their_mean_size": 18.4}, "CCSD(T) against ωB97M-V": {"on_each_member's_sign": {"agree": 4, "disagree": 0}, "on_each_pair's_order": {"agree": 4, "disagree": 0, "too_close_to_tell": 2}, "mean_difference": -0.09, "mean_absolute_difference_as_percent_of_the_mean_size": 2.8, "mean_absolute_difference_in_changes_between_members_as_percent_of_their_mean_size": 17.2}}}]}